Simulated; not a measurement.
{"formula": "Ca3SbTe", "space_group": "Cmce", "property": "orbital make-up of the electronic states", "method": {"name": "r²SCAN+rVV10, with Löwdin's projections of the states", "program": "our DFT code", "known_error": "In our tests on 61 crystals, our DFT code and VASP agreed within 0.05 eV on a centre and 1 point on a share nine times in ten, but another choice of orbitals often changes a share by 10 to 60% of itself, and typically moves a centre by 0.1 eV, or by 0.3 for an early metal's d and 0.7 for a metal's p."}, "notes": ["Our DFT code projects the states on free atoms' orbitals, made orthogonal by Löwdin's method, and our own script averages over energy, so counts and shares are approximate.", "A shell's centre is the mean energy of the middle 80% of its filled states, over all its element's atoms, and its marks are the means around their 10% and 90% points. Its count includes its share of the bonds, so a formally empty shell has one too.", "Energies are from the valence-band top, and states are counted down to −17 eV. A shell may have gaps between its marks, so its centre is a mean and needn't be a level. Weight in a distant band can pull a mark far out, and the centre too.", "The shares of the highest filled and the lowest empty state are means over any states that are degenerate with them. Those within 0.3 eV can differ, since a flatter band nearby can outweigh that state.", "The rest of the states lies in shells that aren't named, such as most elements' outer s, or in no orbital, as between the atoms. Most metals' empty p shells aren't projected on, so their neighbours' counts and shares take in part of that weight.", "The empty d shell of Ca is projected on for the shares, and not for the counts.", "The d shell of Ca is wide enough to take in part of the neighbours' states, so its weight in the filled states can be too high.", "These states are calculated without spin–orbit coupling, which would split Sb 5p and Te 5p.", "The remaining notes are on the crystal's structure and ground state.", "Without spin–orbit coupling, a narrow gap in r²SCAN+rVV10 of a compound of Sb, Te, Hg or Tl can be too wide as well as too narrow."], "values": {"filled_shells": {"Sb 5s": {"electrons_per_atom": 1.8, "centre_eV": -9.27, "lower_mark_eV": -9.4, "upper_mark_eV": -8.3}, "Sb 5p": {"electrons_per_atom": 4.9, "centre_eV": -2.29, "lower_mark_eV": -3.7, "upper_mark_eV": -1.6}, "Te 5s": {"electrons_per_atom": 1.9, "centre_eV": -12.2, "lower_mark_eV": -12.4, "upper_mark_eV": -11.3}, "Te 5p": {"electrons_per_atom": 5.4, "centre_eV": -3.84, "lower_mark_eV": -4.7, "upper_mark_eV": -2.3}}, "shares_within_0.3_eV_of_the_valence_band_top_percent": {"Ca 3d": 62, "Sb 5p": 8, "Te 5p": 3, "the rest": 26}, "shares_within_0.3_eV_of_the_conduction_band_bottom_percent": {"Ca 3d": 75, "Te 5p": 2, "Sb 5p": 2, "the rest": 20}, "shares_of_the_highest_filled_state_percent": {"Ca 3d": 68, "Sb 5p": 9, "Te 5p": 2, "the rest": 20}, "shares_of_the_lowest_empty_state_percent": {"Ca 3d": 78, "Te 5p": 2, "Sb 5p": 1, "Te 5s": 1, "the rest": 19}}, "structure": {"cell": {"a": 13.09, "b": 11.334, "c": 8.534}, "sites": [["Ca", "8f", 0, 0.0774, 0.2184], ["Ca", "16g", 0.1533, 0.1491, 0.5855], ["Sb", "8e", 0.25, 0.1001, 0.25], ["Te", "8f", 0, 0.1813, 0.8831]], "relaxed_in": "r²SCAN+rVV10", "starting_structure": "a calculated one from the Alexandria database"}, "ground_state": {"method": "r²SCAN+rVV10", "program": "our DFT code", "energy_above_hull_meV_per_atom": 89, "magnetic_order": "none"}, "run_times": {"this_property": ["Our DFT code, r²SCAN+rVV10 single point with density of states, 2 runs (20 atoms, 4×4×4 k-mesh, 7×7×7 k-mesh for the density of states): 69 to 75 s each on 16 vCPUs (AMD EPYC).", "Of these, the runs added for the analysis of the shells (methods run: r²SCAN+rVV10) used 20 vCPU-minutes.", "Of these, the runs added for the analysis of the band edges (methods run: r²SCAN+rVV10) used 18 vCPU-minutes.", "A calculation may also rest on runs that weren't added for it."]}}